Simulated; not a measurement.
{"formula": "SrNiZrS3", "space_group": "Cmcm", "property": "plasma frequency and Fermi velocity", "method": {"name": "r²SCAN", "program": "The DFT code and BoltzTraP2 26.3.1", "known_error": "In our tests on 28 metals, its plasma frequencies missed the measured ones by 13% in the median and were mostly too high, most of all in the magnets Fe and FeSn, at 1.7 and 2.6 times the measured."}, "notes": ["BoltzTraP2 interpolated the bands from 1050 irreducible k-points. The sums over the Fermi surface are at 300 K, without spin–orbit coupling. The plasma frequency is Drude's, unscreened. All electrons are taken to have one mean free path λ, which isn't calculated. Correlations that make electrons heavier are left out."], "caution": "Some of these results are doubtful; see the notes after them.", "values": {"plasma_frequency_eV": 0.5, "rms_fermi_velocity_1e5_m_per_s": 1.39, "resistivity_times_mean_free_path_1e-16_ohm_m2": 293, "lowest_plasma_frequency_eV": 0.23, "highest_plasma_frequency_eV": 0.69, "resistivity_times_mean_free_path_along_best_axis_1e-16_ohm_m2": 166, "resistivity_times_mean_free_path_along_worst_axis_1e-16_ohm_m2": null}, "structure": {"cell": {"a": 3.74, "b": 12.988, "c": 9.588}, "sites": [["Sr", "4c", 0, 0.2553, 0.25], ["Ni", "4c", 0, 0.5284, 0.25], ["Zr", "4a", 0, 0, 0], ["S", "4c", 0, 0.929, 0.25], ["S", "8f", 0, 0.3663, 0.5623]], "relaxed_in": "r²SCAN", "starting_structure": "a calculated one from the Alexandria database"}, "ground_state": {"method": "r²SCAN", "program": "dft", "energy_above_hull_meV_per_atom": 4, "magnetic_order": "none"}, "notes_on_the_results": {"notes": ["The plasma frequency is 0.69 eV along a, 0.48 along c and 0.23 along b, with a root mean square of 0.50. On their own k-mesh, these sums have 0.097 states per eV and atom at the Fermi level.", "The resistivity times λ is 166 × 10⁻¹⁶ Ω m² along a, 298 along c and 1100 along b, with a harmonic mean of 293. A product of over 999 isn't given as a value, since it is only rough, and the k-mesh's noise can make it far too low.", "In this method it has few carriers, whose number rests on a slight overlap of the bands, so these figures are only rough.", "The remaining notes are on the crystal's structure and ground state.", "The ground state's bands, in r²SCAN, touch or overlap only slightly, and that functional can close a real gap."]}, "run_times": {"this_property": ["r²SCAN single point with band energies, 7 runs (12 atoms, 180 k-points): from 10 s (bands at 71 k-points) to 29 s (bands at 1,050 k-points) on 16 vCPUs (AMD EPYC), summing to 2.0 min.", "BoltzTraP2, band interpolation and Boltzmann transport, 4 runs (12 atoms, 5 bands): from 3 s (71 irreducible k-points) to 6 s (1,050 irreducible k-points) on 4 vCPUs (Intel Xeon), summing to 15 s.", "Together these used 33 vCPU-minutes."]}}